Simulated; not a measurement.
{"material": "amorphous ZrSiO₄", "defect": "O vacancy", "method": "These results are calculated by density functional theory, in the hybrid HSE06 unless a key names another functional. The film is modelled by 6 periodic cells, with no surface, which were chosen from 8 for a low energy, a wide gap and few dangling bonds. First the learned potential PET-MAD-S 1.6 quenched them from the melt at about 70 K/ps, with springs to keep hot anions from pairing. r²SCAN then aged each by keeping whichever of over 100 local disturbances lowered it, and r²SCAN+rVV10 relaxed it to zero stress. Plain r²SCAN then relaxed its atoms once more. Each site is a random O atom of a cell. The film only relaxes about the defect, and isn't melted or annealed with it. The search can move the defect by a bond or more, and to another place at each charge. Our plane-wave PAW DFT code relaxed each charge at fixed volume and spin, first in r²SCAN (500 eV) from distorted starts and from the neighbouring charges' structures, and then in HSE06 (450 eV) from the best of those, at Γ. Spin–orbit coupling and zero-point motion are left out. Charged cells have Kumagai and Oba's correction, and vertical levels that of Gake et al., both in our own code, with the film's dielectric constants from perturbation theory in r²SCAN, at Γ in one to three of its cells.", "known_error": "In our tests, mostly on vacancies, H and main-group guests in oxides and nitrides, a site's thermodynamic level in HSE06 moved by 0.05 eV in VASP at the same structures (root mean square), by 0.2 in a cell four times as large, and by 0.2 with 60% more starts, which moved a mean of six sites by 0.1. Most hardly moved, and a few by 1 eV or more. Those starts moved HSE06's vertical levels by 0.4 eV, and formation energies in both HSE06 and r²SCAN by 0.2, apart from two sites in Si₃N₄. Where we compared them, HSE06's gaps of such cells lay from about 1.5 eV under measured ones (SiO₂ and AlN) to about 1 over (Nb₂O₅), so whether a level near an edge is in a real film's gap isn't settled.", "check_against_measurements": "In HSE06, eleven vertical levels in amorphous oxides were 0.9 eV from measured absorption, photoemission and detrapping energies (root mean square), which misses our bar of 0.6, though an absorption also has the attraction that these leave out. The error in a change was 1.2 eV, against 2.1 for predicting none. HSE06's thermodynamic levels in two silicate glasses failed against redox potentials in melts: under 80% of pairs were in order, and changes were worse than predicting none. A melt compensates each charge and these cells don't, and the errors follow the defect's charge, by about 1 eV for each unit.", "definitions": "A level is the Fermi level at which two relaxed charges are equal in energy, whatever barrier lies between them. A vertical level keeps the atoms of its first charge, and has no attraction between electron and hole. Each method's edges are its own highest filled and lowest empty levels of the same cell with nothing added. They can be tail states, and they and the film's own traps can lie on the miscoordinated atoms that a fast quench leaves. U is the level at which a charge gains an electron less that at which it loses one. It is given only at sites where every carrier is on or beside the defect, so its mean needn't be the difference of the mean levels. A carrier counts as spread if under about half of it lies in a sphere of 15 atoms' volume. So small a cell can't hold a shallow, hydrogen-like state. A state with no unpaired electron is spin-restricted. Each method has its own state of each charge, which is the lowest that it found, except that one with a spread carrier has to be 0.7 eV lower to count, and one with a carrier trapped elsewhere 0.5 eV. Charges that weren't tried can be lower, as the film itself can trap further carriers. A bond is any contact within 0.45 Å of the covalent radii's sum that no third atom bridges at over 80°. Formation energies have the Fermi level at the method's own valence edge, and exchange atoms with O₂ molecules. They leave out what the glass itself gained, where undoing the defect shows a gain. That as first relaxed is of the vacancy where it was made, with no search. An atom's spin or share is that in its Voronoi cell.", "charges_tried": ["+2", "+1", "0", "−1", "−2"], "site": "4 of 6", "place_angstrom": [4.11, 11.25, 4.72], "bonds_of_the_O_that_was_there_in_r2scan": "Si at 1.60, Si at 1.63 Å", "the_host_cells_atoms_by_number_of_bonds_in_r2scan": {"O": {"2": 33, "3": 35, "4": 4}, "Si": {"4": 17, "5": 1}, "Zr": {"6": 12, "7": 6}}, "structure_before_relaxing_made_from_the_r2scan_host": {"lattice_angstrom": [[10.846, 0.21, 0.172], [0.213, 11.21, -0.001], [0.174, 0.002, 11.579]], "positions_angstrom": {"O1": [8.57, 2.97, 5.72], "O2": [5.64, 5.41, 5.76], "O3": [2.3, 5.78, 4.35], "O4": [2.47, 7.05, 11.01], "O5": [10.62, 5.9, 10.34], "O6": [0.46, 8.0, 5.78], "O7": [3.17, 10.49, 6.96], "O8": [10.67, 8.79, 9.89], "O9": [7.76, 0.84, 7.7], "O10": [6.37, 3.26, 7.26], "O11": [8.54, 9.72, 11.1], "O12": [6.51, 10.5, 3.13], "O13": [4.88, 1.15, 6.89], "O14": [5.99, 8.44, 1.15], "O15": [8.59, 6.03, 6.88], "O16": [7.96, 0.76, 4.34], "O17": [9.35, 3.87, 8.25], "O18": [7.89, 5.31, 4.38], "O19": [8.63, 9.18, 2.43], "O20": [5.11, 4.96, 3.17], "O21": [10.16, 7.31, 1.25], "O22": [7.58, 3.14, 3.2], "O23": [6.12, 10.3, 8.49], "O24": [3.49, 7.21, 6.15], "O25": [8.72, 9.7, 8.37], "O26": [3.63, 1.15, 0.22], "O27": [5.93, 10.76, 11.04], "O28": [5.2, 2.65, 4.39], "O29": [7.35, 4.81, 9.73], "O30": [5.32, 3.8, 11.09], "O31": [1.43, 4.14, 6.66], "O32": [5.93, 7.72, 7.25], "O33": [2.47, 8.64, 8.59], "O34": [10.5, 1.64, 6.96], "O35": [5.76, 6.27, 11.53], "O36": [3.07, 11.15, 2.49], "O37": [9.95, 3.52, 11.6], "O38": [9.89, 1.64, 9.59], "O39": [2.86, 3.35, 3.25], "O40": [3.73, 10.82, 9.44], "O41": [1.37, 2.34, 8.55], "O42": [0.93, -0.23, 8.57], "O43": [7.2, 9.99, 6.17], "O44": [10.65, 5.83, 5.38], "O45": [9.45, 0.94, 0.59], "O46": [3.59, 8.78, 3.79], "O47": [9.92, 4.56, 2.79], "O48": [2.41, 6.13, 8.23], "O49": [8.32, 7.53, 9.67], "O50": [2.47, 1.77, 6.2], "O51": [6.78, 0.91, 1.2], "O52": [3.73, 3.32, 7.87], "O53": [5.7, 1.97, 9.26], "O54": [10.0, 10.4, 5.1], "O55": [10.48, 0.89, 3.0], "O56": [1.19, 0.58, 0.6], "O57": [5.08, 2.56, 1.94], "O58": [4.05, 6.93, 2.04], "O59": [4.88, 8.51, 9.91], "O60": [4.96, 5.71, 9.15], "O61": [3.18, 9.71, 0.42], "O62": [10.66, 6.79, 7.75], "O63": [10.86, 9.95, 1.33], "O64": [8.8, 7.97, 5.36], "O65": [7.84, 5.43, 1.69], "O66": [6.12, 7.45, 3.95], "O67": [1.23, 4.86, 1.47], "O68": [7.8, 2.2, 10.7], "O69": [1.63, 10.22, 4.55], "O70": [11.0, 8.53, 3.45], "O71": [11.0, 3.1, 4.73], "Si72": [10.66, 0.35, 1.49], "Si73": [2.9, 11.24, 0.87], "Si74": [9.88, 7.08, 6.23], "Si75": [3.12, 10.29, 3.84], "Si76": [0.23, 1.2, 8.3], "Si77": [0.4, 9.18, 4.62], "Si78": [2.58, 10.24, 8.44], "Si79": [9.07, 8.97, 9.78], "Si80": [10.16, 8.69, 2.05], "Si81": [5.18, 10.12, 9.76], "Si82": [7.49, 10.5, 7.68], "Si83": [3.55, 0.56, 6.19], "Si84": [9.39, 2.11, 11.12], "Si85": [8.33, 4.58, 2.99], "Si86": [2.26, 2.92, 7.33], "Si87": [5.08, 2.43, 7.86], "Si88": [4.44, 3.47, 3.1], "Si89": [5.85, 5.13, 10.37], "Zr90": [9.0, 5.82, 9.06], "Zr91": [6.68, 3.81, 5.23], "Zr92": [5.59, 1.87, 11.45], "Zr93": [1.73, 6.25, 6.35], "Zr94": [6.93, 6.95, 5.8], "Zr95": [4.05, 6.89, 4.14], "Zr96": [7.11, 10.05, 0.98], "Zr97": [1.15, 4.36, 3.39], "Zr98": [10.35, 5.33, 0.81], "Zr99": [8.01, 9.9, 4.4], "Zr100": [7.82, 2.53, 8.68], "Zr101": [4.26, 7.27, 8.21], "Zr102": [1.16, 7.15, 9.56], "Zr103": [3.88, 7.88, 0.24], "Zr104": [9.87, 1.35, 4.86], "Zr105": [10.11, 4.05, 6.37], "Zr106": [6.4, 1.32, 3.09], "Zr107": [6.13, 6.57, 1.91]}}, "gap_in_hse06_ev": 5.34, "gap_in_r2scan_ev": 4.04, "levels": [{"charges": "+2/+1", "above_valence_edge_in_hse06_ev": 3.82, "below_conduction_edge_in_hse06_ev": 1.52, "above_valence_edge_in_r2scan_ev": 3.01}, {"charges": "+1/0", "above_valence_edge_in_hse06_ev": 3.97, "below_conduction_edge_in_hse06_ev": 1.37, "above_valence_edge_in_r2scan_ev": 3.19}, {"charges": "0/−1", "above_valence_edge_in_hse06_ev": 4.75, "below_conduction_edge_in_hse06_ev": 0.59, "above_valence_edge_in_r2scan_ev": 3.81, "notes_on_hse06": ["Here a carrier lies mainly on the film's atoms beyond the defect's first neighbours at charge −1, in a trap that the film has anyway or that the defect made, or the defect has moved."]}, {"charges": "−1/−2", "above_valence_edge_in_hse06_ev": 4.77, "below_conduction_edge_in_hse06_ev": 0.56, "above_valence_edge_in_r2scan_ev": 3.95, "notes_on_hse06": ["Here a carrier lies mainly on the film's atoms beyond the defect's first neighbours at charge −1 and −2, in a trap that the film has anyway or that the defect made, or the defect has moved."]}], "vertical_levels": [{"from_charge": "+2", "to_charge": "+1", "above_valence_edge_in_hse06_ev": 5.04, "below_conduction_edge_in_hse06_ev": 0.3}, {"from_charge": "+1", "to_charge": "+2", "above_valence_edge_in_hse06_ev": 2.46, "below_conduction_edge_in_hse06_ev": 2.87}, {"from_charge": "+1", "to_charge": "0", "above_valence_edge_in_hse06_ev": 5.28, "below_conduction_edge_in_hse06_ev": 0.06}], "u_by_charge_in_hse06_ev": {"+1": 0.15}, "neutral_formation_energy_as_first_relaxed_in_hse06_ev": 5.0, "neutral_formation_energy_as_first_relaxed_in_r2scan_ev": 5.17, "states_in_hse06": [{"charge": "+2", "unpaired_electrons": 0, "lowest_of_the_charges_tried_at_fermi_levels": "below 3.82 eV", "formation_energy_in_hse06_ev": -2.79, "formation_energy_in_r2scan_ev": -1.03, "correction_included_in_hse06_ev": 0.27, "O_atoms_that_moved_over_1.2_angstrom_and_may_have_moved_the_defect": 5, "unpaired_electrons_tried_in_either_method": [0], "starts": {"HSE06": 1, "r²SCAN": 14}, "largest_force_ev_per_angstrom": 0.016, "relaxed_positions_of_atoms_that_moved_over_0.15_angstrom": {"O1": [8.51, 2.84, 5.96], "O2": [5.77, 5.44, 5.01], "O3": [2.0, 5.75, 4.29], "O4": [2.65, 7.19, 11.16], "O5": [10.85, 5.86, 10.36], "O7": [2.89, 10.62, 6.91], "O8": [10.73, 8.85, 10.03], "O10": [6.24, 3.26, 7.17], "O11": [8.48, 9.92, 10.9], "O12": [6.91, 10.6, 2.86], "O13": [4.76, 1.06, 6.87], "O14": [5.77, 8.61, 0.94], "O15": [8.58, 6.39, 7.17], "O16": [7.72, 0.76, 4.69], "O17": [9.41, 4.0, 8.1], "O18": [8.35, 5.12, 4.84], "O19": [8.39, 8.64, 1.94], "O20": [5.4, 2.4, 4.31], "O21": [10.51, 7.25, 1.1], "O22": [7.84, 3.29, 3.31], "O24": [3.53, 6.83, 6.15], "O25": [8.73, 9.57, 8.3], "O26": [3.47, 1.35, 0.41], "O27": [5.74, 10.88, 11.04], "O28": [3.8, -0.24, 4.67], "O29": [7.38, 4.83, 9.53], "O30": [5.49, 3.82, 11.18], "O32": [5.86, 7.31, 7.3], "O34": [10.5, 1.29, 6.86], "O35": [6.43, 6.22, 11.72], "O36": [3.08, 13.24, 2.88], "O38": [9.92, 1.82, 9.39], "O39": [3.69, 4.25, 3.45], "O41": [1.44, 2.16, 8.29], "O42": [0.84, -0.32, 8.72], "O43": [7.08, 9.94, 6.25], "O44": [10.59, 6.03, 5.67], "O45": [9.72, 0.98, 0.23], "O46": [3.61, 8.39, 3.82], "O47": [10.22, 4.71, 2.84], "O49": [8.48, 7.5, 9.87], "O50": [2.55, 1.86, 5.87], "O51": [6.96, 0.97, 0.9], "O54": [9.93, 10.39, 4.91], "O55": [9.45, 1.01, 2.82], "O56": [1.02, 0.85, 1.54], "O57": [5.33, 2.45, 1.93], "O58": [4.73, 6.59, 2.2], "O60": [4.89, 5.98, 9.83], "O61": [3.3, 10.62, 2.25], "O62": [10.76, 7.02, 7.94], "O63": [10.58, 10.03, 1.5], "O64": [8.81, 8.09, 5.53], "O65": [7.99, 5.7, 2.21], "O66": [6.69, 7.94, 4.07], "O67": [1.54, 4.45, 1.44], "O68": [7.88, 2.34, 10.52], "O69": [1.58, 9.99, 4.18], "O70": [10.63, 8.37, 3.43], "Si72": [10.37, 0.44, 1.6], "Si73": [2.84, 12.07, 1.67], "Si74": [9.9, 7.32, 6.48], "Si75": [3.16, 9.92, 3.73], "Si76": [0.23, 1.07, 8.19], "Si77": [0.28, 9.08, 4.5], "Si80": [10.05, 8.55, 1.92], "Si83": [3.47, 0.51, 6.05], "Si84": [9.45, 2.23, 10.94], "Si85": [8.66, 4.72, 3.26], "Si86": [2.25, 2.88, 7.12], "Si88": [4.32, 2.82, 3.12], "Si89": [6.13, 5.13, 10.54], "Zr90": [9.16, 5.85, 9.13], "Zr91": [6.73, 3.64, 5.21], "Zr95": [3.93, 6.4, 4.1], "Zr96": [7.07, 10.15, 0.77], "Zr97": [1.48, 4.02, 3.32], "Zr98": [10.7, 5.25, 0.79], "Zr99": [7.88, 9.82, 4.52], "Zr100": [7.85, 2.6, 8.53], "Zr102": [1.25, 7.24, 9.74], "Zr103": [4.41, 7.26, 0.06], "Zr104": [9.64, 1.31, 4.99], "Zr105": [10.04, 4.18, 6.2], "Zr106": [7.02, 1.41, 2.84], "Zr107": [6.69, 7.2, 2.13]}}, {"charge": "+1", "unpaired_electrons": 1, "carriers": "on or beside the defect", "lowest_of_the_charges_tried_at_fermi_levels": "above 3.82 eV and below 3.97 eV", "formation_energy_in_hse06_ev": 1.03, "formation_energy_in_r2scan_ev": 1.98, "correction_included_in_hse06_ev": 0.01, "O_atoms_that_moved_over_1.2_angstrom_and_may_have_moved_the_defect": 4, "atoms_with_most_spin": [{"atom": "Zr91", "spin": 0.41, "from_where_the_vacancy_was_made_angstrom": 4.7, "bonds": "O at 2.08, O at 2.09, O at 2.12, O at 2.19, O at 2.21, O at 2.28 Å"}, {"atom": "Zr94", "spin": 0.26, "from_where_the_vacancy_was_made_angstrom": 5.5, "bonds": "O at 1.94, O at 2.13, O at 2.14, O at 2.17, O at 2.17, O at 2.33 Å"}], "unpaired_electrons_tried_in_either_method": [1], "starts": {"HSE06": 1, "r²SCAN": 25}, "largest_force_ev_per_angstrom": 0.017, "relaxed_positions_of_atoms_that_moved_over_0.15_angstrom": {"O1": [8.49, 2.83, 6.0], "O2": [5.68, 5.44, 4.74], "O3": [1.98, 5.83, 4.26], "O4": [2.66, 7.2, 11.15], "O5": [10.89, 5.85, 10.34], "O7": [2.88, 10.61, 6.9], "O9": [7.7, 0.8, 7.84], "O10": [6.21, 3.23, 7.2], "O11": [8.49, 9.85, 10.93], "O12": [6.81, 10.54, 2.92], "O13": [4.72, 1.05, 6.88], "O14": [5.79, 8.61, 0.94], "O15": [8.7, 6.13, 7.1], "O16": [7.81, 0.73, 4.58], "O18": [8.36, 5.08, 4.72], "O19": [8.38, 8.64, 1.95], "O20": [5.23, 2.37, 4.32], "O21": [10.48, 7.21, 1.13], "O22": [7.8, 3.17, 3.27], "O23": [6.13, 10.15, 8.52], "O24": [3.56, 6.83, 6.13], "O26": [3.57, 1.32, 0.35], "O27": [5.82, 10.87, 11.01], "O28": [3.77, -0.2, 4.66], "O29": [7.39, 4.8, 9.51], "O30": [5.52, 3.85, 11.18], "O32": [5.92, 7.16, 7.29], "O34": [10.49, 1.22, 6.92], "O35": [6.46, 6.25, 11.65], "O36": [2.97, 13.22, 2.79], "O39": [3.54, 4.25, 3.46], "O41": [1.39, 2.17, 8.32], "O42": [0.88, -0.34, 8.77], "O44": [10.63, 6.02, 5.58], "O45": [9.53, 1.02, 0.49], "O46": [3.68, 8.42, 3.8], "O47": [10.16, 4.61, 2.75], "O49": [8.49, 7.47, 9.78], "O50": [2.49, 1.86, 5.9], "O51": [6.87, 0.99, 1.04], "O55": [10.1, 0.96, 3.05], "O56": [1.15, 0.71, 1.08], "O58": [4.7, 6.6, 2.12], "O60": [4.89, 5.98, 9.8], "O61": [3.31, 10.62, 2.23], "O62": [10.77, 6.97, 7.92], "O63": [10.6, 9.99, 1.46], "O64": [8.76, 8.03, 5.63], "O65": [7.93, 5.6, 2.12], "O66": [6.75, 7.87, 4.05], "O67": [1.51, 4.49, 1.44], "O68": [7.83, 2.29, 10.55], "O69": [1.59, 9.94, 4.16], "O70": [10.58, 8.38, 3.45], "Si72": [10.51, 0.4, 1.61], "Si73": [2.88, 12.04, 1.56], "Si74": [9.92, 7.25, 6.45], "Si75": [3.17, 9.93, 3.71], "Si76": [0.21, 1.04, 8.25], "Si77": [0.28, 9.08, 4.51], "Si80": [10.04, 8.53, 1.92], "Si83": [3.44, 0.52, 6.05], "Si85": [8.6, 4.6, 3.16], "Si86": [2.21, 2.89, 7.15], "Si88": [4.18, 2.83, 3.12], "Si89": [6.15, 5.15, 10.5], "Zr90": [9.21, 5.79, 9.12], "Zr94": [7.06, 6.69, 5.79], "Zr95": [3.94, 6.41, 4.04], "Zr96": [7.08, 10.15, 0.81], "Zr97": [1.37, 4.1, 3.35], "Zr98": [10.69, 5.22, 0.76], "Zr99": [7.9, 9.74, 4.53], "Zr100": [7.82, 2.61, 8.53], "Zr102": [1.29, 7.24, 9.71], "Zr103": [4.42, 7.26, 0.04], "Zr104": [9.7, 1.3, 5.01], "Zr105": [9.95, 4.24, 6.25], "Zr106": [6.7, 1.37, 2.99], "Zr107": [6.69, 7.17, 2.13]}}, {"charge": "0", "unpaired_electrons": 0, "carriers": "on or beside the defect", "lowest_of_the_charges_tried_at_fermi_levels": "above 3.97 eV and below 4.75 eV", "formation_energy_in_hse06_ev": 5.0, "formation_energy_in_r2scan_ev": 5.17, "shortest_new_or_shortened_unbridged_contacts_between_the_films_cations": ["Si75–Si83 at 2.34 Å"], "unpaired_electrons_tried_in_either_method": [0, 2], "starts": {"HSE06": 1, "r²SCAN": 39}, "largest_force_ev_per_angstrom": 0.023, "relaxed_positions_of_atoms_that_moved_over_0.15_angstrom": {"O2": [5.76, 5.31, 5.83], "O10": [6.4, 3.1, 7.19], "O13": [4.84, 1.04, 6.7], "O30": [5.29, 3.71, 10.94], "O35": [5.65, 6.17, 11.6], "O36": [3.36, 11.28, 2.72], "O45": [9.59, 1.01, 0.53], "O46": [3.75, 8.95, 4.04], "O52": [3.8, 3.22, 7.78], "O53": [5.72, 1.84, 9.17], "O56": [1.31, 0.58, 0.88], "O57": [5.21, 2.62, 1.85], "O61": [3.25, 9.72, 0.65], "Si73": [3.03, 11.26, 1.11], "Si75": [3.19, 10.45, 4.09], "Si83": [3.47, 0.46, 6.02], "Si87": [5.11, 2.26, 7.74], "Zr106": [6.55, 1.39, 2.98]}}, {"charge": "−1", "unpaired_electrons": 1, "carriers": "some trapped elsewhere in the film", "lowest_of_the_charges_tried_at_fermi_levels": "above 4.75 eV and below 4.77 eV", "formation_energy_in_hse06_ev": 9.75, "formation_energy_in_r2scan_ev": 8.98, "correction_included_in_hse06_ev": 0.17, "shortest_new_or_shortened_unbridged_contacts_between_the_films_cations": ["Si75–Si83 at 2.35 Å"], "atoms_with_most_spin": [{"atom": "Zr94", "spin": 0.37, "from_where_the_vacancy_was_made_angstrom": 5.4, "bonds": "O at 1.94, O at 2.10, O at 2.14, O at 2.18, O at 2.22, O at 2.27 Å"}, {"atom": "Zr91", "spin": 0.28, "from_where_the_vacancy_was_made_angstrom": 4.7, "bonds": "O at 2.04, O at 2.10, O at 2.12, O at 2.12, O at 2.16, O at 2.36 Å"}], "other_minima": [{"uncorrected_energy_over_this_in_hse06_ev": 0.1, "unpaired_electrons": 1}, {"uncorrected_energy_over_this_in_hse06_ev": 0.66, "unpaired_electrons": 1, "carriers": "on or beside the defect"}], "unpaired_electrons_tried_in_either_method": [1], "starts": {"HSE06": 4, "r²SCAN": 21}, "largest_force_ev_per_angstrom": 0.019, "relaxed_positions_of_atoms_that_moved_over_0.15_angstrom": {"O2": [5.39, 5.44, 5.41], "O7": [3.01, 10.57, 6.98], "O13": [4.77, 1.09, 6.72], "O18": [8.02, 5.25, 4.43], "O20": [5.12, 4.93, 2.91], "O32": [5.96, 7.52, 7.23], "O34": [10.47, 1.41, 6.92], "O36": [3.51, 11.2, 2.72], "O41": [1.35, 2.26, 8.42], "O42": [0.89, -0.27, 8.71], "O45": [9.64, 1.04, 0.51], "O46": [3.93, 8.89, 4.16], "O50": [2.4, 1.8, 6.0], "O55": [10.34, 0.99, 3.03], "O56": [1.34, 0.58, 1.0], "O58": [4.02, 7.06, 2.15], "O61": [3.22, 9.7, 0.64], "O66": [6.23, 7.35, 3.86], "O69": [1.68, 10.13, 4.35], "Si73": [3.06, 11.24, 1.13], "Si75": [3.3, 10.35, 4.1], "Si83": [3.41, 0.5, 6.0], "Si86": [2.2, 2.89, 7.2], "Si87": [5.01, 2.32, 7.75], "Zr94": [6.99, 6.76, 5.77], "Zr105": [10.0, 4.2, 6.3]}}, {"charge": "−2", "unpaired_electrons": 0, "carriers": "some trapped elsewhere in the film", "lowest_of_the_charges_tried_at_fermi_levels": "above 4.77 eV", "formation_energy_in_hse06_ev": 14.52, "formation_energy_in_r2scan_ev": 12.93, "correction_included_in_hse06_ev": 0.63, "shortest_new_or_shortened_unbridged_contacts_between_the_films_cations": ["Si75–Si83 at 2.33 Å"], "trapped_pairs": [{"what": "a pair of electrons", "mainly_on": [{"atom": "Zr91", "share": 0.2, "from_where_the_vacancy_was_made_angstrom": 4.7, "bonds": "O at 2.01, O at 2.13, O at 2.15, O at 2.17, O at 2.19, O at 2.40, O at 2.81 Å"}, {"atom": "Zr94", "share": 0.2, "from_where_the_vacancy_was_made_angstrom": 5.5, "bonds": "O at 1.93, O at 2.07, O at 2.13, O at 2.19, O at 2.25, O at 2.38 Å"}, {"atom": "Zr105", "share": 0.19, "from_where_the_vacancy_was_made_angstrom": 6.9, "bonds": "O at 2.01, O at 2.03, O at 2.15, O at 2.16, O at 2.21, O at 2.27 Å"}]}], "unpaired_electrons_tried_in_either_method": [0], "starts": {"HSE06": 1, "r²SCAN": 19}, "largest_force_ev_per_angstrom": 0.025, "relaxed_positions_of_atoms_that_moved_over_0.15_angstrom": {"O1": [8.31, 2.77, 5.76], "O2": [5.42, 5.49, 5.5], "O3": [2.3, 5.95, 4.29], "O6": [0.5, 8.17, 5.72], "O7": [2.97, 10.49, 6.92], "O10": [6.12, 3.13, 7.2], "O13": [4.75, 0.94, 6.73], "O15": [8.75, 6.36, 7.04], "O17": [9.22, 3.97, 8.11], "O18": [8.09, 5.18, 4.42], "O28": [5.1, 2.52, 4.29], "O31": [1.85, 4.24, 6.26], "O32": [5.96, 7.56, 7.26], "O34": [10.39, 1.09, 6.85], "O35": [5.62, 6.19, 11.58], "O36": [3.56, 11.2, 2.67], "O37": [9.92, 3.66, 11.45], "O38": [9.86, 1.74, 9.44], "O41": [1.07, 2.47, 8.07], "O42": [1.0, -0.09, 8.75], "O44": [10.66, 6.0, 5.43], "O45": [9.66, 1.09, 0.45], "O46": [3.97, 8.88, 4.12], "O50": [2.4, 1.7, 5.91], "O52": [3.57, 2.99, 7.88], "O53": [5.61, 1.79, 9.21], "O54": [10.0, 10.4, 4.82], "O55": [10.34, 1.11, 3.0], "O56": [1.33, 0.56, 1.0], "O58": [4.05, 7.02, 2.15], "O61": [3.21, 9.68, 0.61], "O62": [10.85, 7.01, 7.77], "O63": [10.72, 10.07, 1.41], "O66": [6.26, 7.31, 3.88], "O67": [1.24, 4.97, 1.61], "O69": [1.69, 10.12, 4.21], "O71": [10.69, 3.3, 4.87], "Si73": [3.06, 11.22, 1.09], "Si74": [10.0, 7.32, 6.27], "Si75": [3.32, 10.33, 4.03], "Si76": [0.14, 1.15, 8.14], "Si77": [0.41, 9.19, 4.44], "Si83": [3.41, 0.4, 5.95], "Si84": [9.4, 2.22, 10.98], "Si86": [2.21, 2.88, 7.01], "Si87": [4.94, 2.16, 7.79], "Zr94": [7.02, 6.75, 5.86], "Zr95": [4.15, 6.88, 4.27], "Zr97": [1.14, 4.43, 3.55], "Zr100": [7.69, 2.61, 8.56], "Zr104": [9.75, 1.44, 4.93], "Zr105": [9.37, 4.44, 6.14]}}]}